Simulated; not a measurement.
{"formula": "HgBeS2", "space_group": "I-42d", "property": "dielectric response", "method": {"name": "r²SCAN perturbation theory, at 0 K", "program": "dft", "known_error": "In our tests against measurements, in r²SCAN, electronic permittivities of main-group and closed-shell compounds were typically 4% too high (65 crystals), and static ones under 20 were 4% off (85, mostly measured at room temperature)."}, "notes": ["The indices and the reflectance, at normal incidence, hold well below the gap and above the vibrations, and the polarisability is by Clausius and Mossotti's relation. A single permittivity is a mean over directions, and the single index and the reflectance follow from the mean electronic permittivity. The principal indices are listed lowest first, and the birefringence is their spread.", "Tensors have x along a and y in the plane of a and b, and a Born tensor is that of the atom at its site's listed position, with a row for each direction of the field.", "The listed frequencies are harmonic, at Γ and transverse, with each degenerate set given once. Stability away from Γ wasn't calculated.", "The static permittivity is for a cell that keeps its shape, so it leaves out any part from a piezoelectric strain.", "The values leave out spin–orbit coupling.", "The remaining notes are on the crystal's structure and ground state.", "The gap in r²SCAN is typically 20 to 30% too narrow, by our tests."], "values": {"static_permittivity": 14.9, "electronic_permittivity": 6.67, "ionic_permittivity": 8.22, "refractive_index": 2.58, "principal_refractive_indices": [2.482, 2.633, 2.633], "birefringence": 0.151, "reflectance_below_the_gap": 0.195, "electronic_polarisability_Å3_per_formula_unit": 12.0, "static_permittivity_tensor": [[12.8, 0, 0], [0, 12.8, 0], [0, 0, 19.1]], "electronic_permittivity_tensor": [[6.93, 0, 0], [0, 6.93, 0], [0, 0, 6.16]], "born_charges_e": [{"site": "Hg", "mean": 2.52, "tensor": [[2.59, -0.3, 0], [0.3, 2.59, 0], [0, 0, 2.4]]}, {"site": "Be", "mean": 1.82, "tensor": [[1.81, 0.4, 0], [-0.4, 1.81, 0], [0, 0, 1.83]]}, {"site": "S", "mean": -2.17, "tensor": [[-2.17, 0, 0], [0, -2.24, 0.29], [0, 0.19, -2.11]]}], "infrared_active_frequencies_cm-1": [46, 64, 140, 258, 279, 283, 471, 504, 517], "permittivity_that_each_adds": [0.41, 3.63, 2.37, 0.06, 0.15, 0.22, 0.03, 0.44, 0.89], "other_optical_frequencies_cm-1": [55, 285, 295, 301, 338, 522], "highest_polar_longitudinal_frequency_cm-1": 567}, "structure": {"cell": {"a": 5.481, "c": 10.228}, "sites": [["Hg", "4a", 0, 0, 0], ["Be", "4b", 0, 0, 0.5], ["S", "8d", 0.3182, 0.25, 0.125]], "relaxed_in": "r²SCAN", "starting_structure": "a calculated one from the Alexandria database"}, "ground_state": {"method": "r²SCAN", "program": "dft", "energy_above_hull_meV_per_atom": 45, "magnetic_order": "none"}, "notes_on_the_results": {"notes": ["Of the 8.22 that the ions add to the mean permittivity, 3.63 comes from the vibration at 64 cm⁻¹ (kinetic energy 61% S, 25% Hg and 14% Be), 2.37 from that at 140 cm⁻¹ (63% S, 25% Hg and 12% Be) and 0.89 from that at 517 cm⁻¹ (89% Be and 11% S). The lowest vibration that adds 0.1 or more is at 46 cm⁻¹ (92% Hg), and adds 0.41. The polar vibrations' mean frequency, weighted by what each adds and taken over inverse squares, is 82 cm⁻¹.", "The lowest optical vibration's kinetic energy is 92% Hg, and the highest one's 97% Be."]}, "run_times": {"this_property": ["r²SCAN DFPT Γ-point phonons, permittivity and Born charges with their ground state (8 atoms, 5×5×5 k-mesh, further k-points of its own for the field's response): 23 s on 16 vCPUs (AMD EPYC).", "r²SCAN DFPT Γ-point phonons with their ground state (8 atoms, 432 k-points): 28 s on 16 vCPUs (AMD EPYC).", "Together these used 14 vCPU-minutes."]}}